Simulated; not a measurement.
{"formula": "ScUBr6", "space_group": "C2/m", "property": "band gap", "method": {"name": "HSE06, without phonons or spin–orbit coupling", "program": "dft", "known_error": "We have no test on such magnets, and in our tests on four magnetic dioxides of actinides HSE06 missed the measured gap by 0.3 eV on average."}, "notes": ["Whether the gap is direct is judged in the zone of the magnetic cell, which is twice as large as the crystal's primitive cell and folds its bands.", "Spin–orbit coupling, which is left out, splits a partly filled f shell, and may change this gap markedly.", "The remaining notes are on the crystal's structure and ground state.", "A partly filled 5f shell has several states in r²SCAN, and a calculation can end in one that is up to 0.1 eV per atom above the lowest, with another gap and another ranking of the magnetic orders.", "The ground state's moments on uranium are the spins alone, without the orbital moments that spin–orbit coupling brings. The real moments on uranium, and their order, may be quite different, or they may vanish.", "r²SCAN puts the filled 5f levels of uranium too high and the empty ones too low, so the real gap may be much wider than r²SCAN's, as it was by 1.5 to 2 eV in our tests of three dioxides.", "r²SCAN+rVV10 can choose the wrong magnetic order, or give one to a crystal that really has none."], "caution": "The crystal's structure or ground state is in some doubt; see the notes after the results.", "values": {"band_gap_eV": 1.92, "gap_type": "indirect, but nearly direct", "least_direct_gap_eV": 1.94, "band_gap_with_spin_orbit_eV": null}, "structure": {"cell": {"a": 6.879, "b": 11.595, "c": 6.838, "beta": 107.22}, "sites": [["Sc", "2a", 0, 0, 0], ["U", "2d", 0, 0.5, 0.5], ["Br", "4i", 0.2472, 0, 0.7683], ["Br", "8j", 0.2234, 0.1631, 0.2349]], "relaxed_in": "r²SCAN+rVV10", "starting_structure": "a calculated one from the Alexandria database"}, "ground_state": {"method": "r²SCAN+rVV10", "program": "dft", "energy_above_hull_meV_per_atom": 82, "band_gap_eV": 0.69, "band_gap_with_spin_orbit_eV": 0.52, "magnetic_order": "antiferromagnetic", "kind_of_order_is_decided_in_this_method": false}, "notes_on_the_results": {"notes": ["HSE06 with spin–orbit coupling isn't set up here for magnets. The change that the coupling makes in r²SCAN+rVV10 would leave a gap of 1.74 eV, but what it does to this partly filled shell there needn't hold in HSE06.", "The remaining notes are on the crystal's structure and ground state.", "The magnetic order is undecided, since the states that were compared may fill their orbitals differently."]}, "run_times": {"this_property": ["HSE06 single point with band energies, 2 runs (16 atoms, 18 k-points, bands at 7 k-points, spin-polarised): 4.5 to 19 min each on 32 vCPUs (AMD EPYC).", "PBEsol+U single point, with its SCF unconverged (16 atoms, 8 k-points, spin-polarised): 2.4 min on 4 vCPUs (AMD EPYC).", "PBEsol+U single point, 2 runs (16 atoms, 8 k-points, spin-polarised): 6 to 93 s each on 4 vCPUs (AMD EPYC).", "PBEsol+U search for the lowest filling of the orbitals (16 atoms, 8 k-points, spin-polarised, light settings): 2.0 min on 4 vCPUs (AMD EPYC).", "Together these used 13 vCPU-hours."]}}